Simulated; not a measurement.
{"formula": "La0.75Y0.25VO4", "space_group": "I4_1/amd", "property": "random alloy", "of": {"alloy": "La1-xYxVO4", "x": 0.25}, "method": {"name": "r²SCAN on a special quasirandom cell of 96 atoms, at 0 K and without the entropy of mixing; the gap is HSE06's without spin–orbit coupling, self-consistent on one k-point, plus what a dense mesh adds in the end members, and with degenerate band edges averaged", "program": "The DFT code, and icet 4.0 for the arrangement"}, "notes": ["A point with no name holds a band edge of an end member, and in the alloy may lie on a valley's slope.", "In our tests two codes' mixing energies differed by up to 1.3 meV per atom, which here would be 0.04 eV in the interaction parameter.", "The cell holds only 4 Y atoms, so it is a rough stand-in for a random alloy, above all for the bowing.", "The distances are means over each shared site's 8 nearest atoms.", "Coordinates of k are in the reciprocal axes of the conventional cell."], "caution": "Some of these results are doubtful; see the notes after them.", "values": {"band_gap_eV": 4.54, "band_gap_with_spin_orbit_eV": 4.54, "gap_type": null, "valence_top_at": "Γ", "conduction_bottom_at": "Γ", "gaps_to_the_conduction_edge_at_other_points_eV": {"near k = (0, 0, 0.19)": 4.68}, "bowing_at_this_x_eV": 0.19, "end_members_gaps_in_this_structure_eV": {"LaVO4": 4.58, "YVO4": 4.49}, "mixing_energy_meV_per_atom": 6.6, "interaction_parameter_eV_per_shared_site": 0.211, "formation_energy_eV_per_atom": -3.282, "density_g_per_cm3": 4.54, "volume_Å3_per_atom": 14.72, "volume_above_vegards_law_percent": 0.1, "mean_nearest_neighbour_distances_Å": {"La–O": 2.5, "Y–O": 2.4}}, "structure": {"origin_choice": 2, "cell": {"a": 7.384, "c": 6.48}, "sites": [[{"La": 0.75, "Y": 0.25}, "4a", 0, 0.75, 0.125], ["V", "4b", 0, 0.25, 0.375], ["O", "16h", 0, 0.0713, 0.2071]], "relaxed_in": "r²SCAN", "starting_structure": "one between the relaxed LaVO4 and YVO4, both begun in the structure of LaVO4, which is a calculated one from the Materials Project"}, "ground_state": {"method": "r²SCAN", "program": "dft", "energy_above_hull_meV_per_atom": 7}, "notes_on_the_results": {"notes": ["The direct and indirect gaps are too close to tell which is the smaller.", "The structure is the supercell's average, in LaVO4's symmetry, and the atoms lie up to 0.13 Å from its sites. A learned potential took the relaxation's first steps, and DFT finished it.", "The formation energy is relative to double hcp La, hcp Y (ferromagnetic in r²SCAN, unlike the real metal; the moments lower it by about 40 meV per atom), bcc V and O₂ molecules.", "The LaVO₄ on the hull lies 10 meV per atom below a measured form, which is in space group P2_1/c (COD 2300278).", "Another structure of this formula, one built by analogy with a form of Gd₃YV₄O₁₆, in space group C222, lies 2 meV per atom above the crystal, which counts as a tie, and has nearly the same volume."], "on_the_method": {"known_error": "In our tests on 35 oxides of early transition metals to which it gave over 4 eV, HSE06's gap was always wider than the measured one, mostly an edge of absorption, by 1.0 eV on average."}}, "run_times": {"this_property": ["r²SCAN single point, 6 runs (12 atoms): from 4 s (6×6×6 k-mesh) to 9 s (4×4×4 k-mesh) on 4 vCPUs (AMD EPYC), summing to 41 s.", "r²SCAN relaxation, 2 runs (12 atoms, 6 steps): 5 s (45 k-points) and 12 s (4×4×4 k-mesh) on 4 vCPUs (AMD EPYC).", "r²SCAN relaxation (96 atoms, 2×2×2 k-mesh, 4 steps): 64 s on 16 vCPUs (AMD EPYC).", "r²SCAN single point with band energies, 7 runs (12 atoms): from 5 s (45 k-points, bands at 22 k-points) to 10 s (4×4×4 k-mesh, bands at 60 k-points) on 4 vCPUs (AMD EPYC), summing to 48 s.", "r²SCAN single point with band energies (96 atoms, 1 k-point, bands at 6 k-points): 29 s on 16 vCPUs (AMD EPYC).", "The learned potential PET-OMat, first guess at the structure, which DFT may not use (12 atoms): 12 s on 4 vCPUs (AMD EPYC).", "The learned potential PET-MAD, relaxations of the shaken end members, with the choice of their supercell (96 atoms): 53 s on 4 vCPUs (Intel Xeon).", "HSE06 single point with band energies, 4 runs (12 atoms, bands at 3 k-points): from 13 s (32 k-points) to 24 s (2×2×2 k-mesh) on 16 vCPUs (AMD EPYC), summing to 76 s.", "icet and the learned potential PET-MAD, search for a special quasirandom structure, and its relaxation to start DFT from (96 atoms): 42 s on 4 vCPUs (Intel Xeon).", "r²SCAN+SOC single point with band energies, 2 runs (12 atoms, 2×2×2 k-mesh, bands at 3 k-points): 8 to 10 s each on 4 vCPUs (AMD EPYC).", "HSE06 single point with unfolded bands (96 atoms, 1 k-point, bands at 3 k-points): 19 min on 16 vCPUs (AMD EPYC).", "Together these used 6.0 vCPU-hours.", "Its runs, timed or not, include those on its pure end members."]}}